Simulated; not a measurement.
{"formula": "NpO2(IO3)2", "space_group": "P2_1/c", "property": "effective masses", "method": {"name": "r²SCAN+rVV10 without spin–orbit coupling or phonons, as the bare bands' conductivity masses, averaged over each edge's carriers at 300 K", "program": "The DFT code and BoltzTraP2 26.3.1"}, "notes": ["A carrier's mass is the harmonic mean over directions.", "The distance to the next band is the least at one k-point, among the states within 0.1 eV of the edge.", "A density-of-states mass is that of one band with both spins which would hold as many carriers.", "The moments are held in their order, which a real crystal may have lost at 300 K. Another order, even of nearly the same energy, can halve or double a heavy mass.", "Values are capped at 50 mₑ. A heavier mass is only rough, and the interpolation's noise can make it far too light.", "In reality an actinide's 5f bands are much changed by spin–orbit coupling and by correlation, which are left out, so the figures for any edge that is made of them are only a rough guide.", "Coordinates of k are in the reciprocal axes of the conventional cell.", "The remaining notes are on the crystal's structure and ground state.", "A partly filled 5f shell has several states in r²SCAN, and a calculation can end in one that is up to 0.1 eV per atom above the lowest, with another gap and another ranking of the magnetic orders.", "The ground state's moments on neptunium are the spins alone, without the orbital moments that spin–orbit coupling brings. The real moments on neptunium, and their order, may be quite different, or they may vanish.", "r²SCAN puts the filled 5f levels of neptunium too high and the empty ones too low, so the real gap may be much wider than r²SCAN's, as it was by 1.5 to 2 eV in our tests of three dioxides.", "The ground state's two gaps alone don't show whether spin–orbit coupling has inverted the bands.", "With spin–orbit coupling a gap in r²SCAN+rVV10 is usually too narrow, unless the bands are inverted, so it needn't be nearer the real one than the gap without.", "r²SCAN+rVV10 can choose the wrong magnetic order, or give one to a crystal that really has none."], "caution": "Some of these results are doubtful; see the notes after them.", "values": {"electron_mass_mₑ": 19, "electron_masses_by_direction_mₑ": {"at 3° from a": 10, "along b": 18, "at 3° from the normal to the ab plane": "over 50"}, "electron_density_of_states_mass_mₑ": 11, "effective_density_of_conduction_states_at_300_K_per_cm3": 9.1e+20, "conduction_bottom_at": "near k = (0.48, 0, −0.22)", "distance_to_the_next_conduction_band_of_its_spin_eV": 0.0, "distance_to_the_conduction_bottom_of_the_other_spin_eV": 0.52, "hole_mass_mₑ": "over 50", "hole_masses_by_direction_mₑ": {"at 5° from a": "over 50", "at 5° from the normal to the ab plane": "over 50", "along b": "over 50"}, "hole_density_of_states_mass_mₑ": 30, "effective_density_of_valence_states_at_300_K_per_cm3": 4.2e+21, "valence_top_at": "near k = (0.23, 0, 0.01)", "distance_to_the_next_valence_band_of_its_spin_eV": 0.0, "distance_to_the_valence_top_of_the_other_spin_eV": 0.87}, "structure": {"cell": {"a": 4.183, "b": 16.757, "c": 5.51, "beta": 118.15}, "sites": [["Np", "2a", 0, 0, 0], ["I", "4e", 0.3971, 0.1632, 0.7288], ["O", "4e", 0.1629, 0.6321, 0.7388], ["O", "4e", 0.185, 0.052, 0.3153], ["O", "4e", 0.422, 0.0651, 0.8972], ["O", "4e", 0.4336, 0.7225, 0.4631]], "relaxed_in": "r²SCAN+rVV10", "starting_structure": "a guess, made by putting other elements into another crystal's structure, and relaxing or resizing it with learned potentials"}, "ground_state": {"method": "r²SCAN+rVV10", "program": "dft", "energy_above_hull_meV_per_atom": 0, "magnetic_order": "ferromagnetic", "kind_of_order_is_decided_in_this_method": false}, "notes_on_the_results": {"notes": ["Electrons, whose edge lies at a point near k = (0.48, 0, −0.22): 10.5 mₑ at 3° from a, 18.3 along b and 160 at 3° from the normal to the ab plane, with a harmonic mean of 19.2. Their density-of-states mass, that of one band with both spins which would hold as many carriers as all their valleys do, is 11.0 mₑ. At the edge's own wavevector, the next band of its spin lies 0.06 eV higher. Among the states within 0.1 eV of the edge, that vertical distance falls to zero. The other spin's edge lies about 0.52 eV higher.", "Holes, whose edge lies at a point near k = (0.23, 0, 0.01): 660 mₑ at 5° from a, 1100 at 5° from the normal to the ab plane and 5000 along b, with a harmonic mean of 1100. Their density-of-states mass, that of one band with both spins which would hold as many carriers as all their valleys do, is 30.4 mₑ. Two bands of one spin meet at the edge, to within 5 meV. The other spin's edge lies about 0.87 eV lower.", "HSE06 puts the conduction bottom at zone-boundary point k = (0.5, 0, 0), so the electrons' masses may differ from these.", "The gap of these bands, 0.97 eV, is well under HSE06's, 3.41, so their edges may be other states than the real ones, or have other shapes.", "The remaining notes are on the crystal's structure and ground state.", "The magnetic order is undecided, since the lowest states are too close to rank with confidence.", "The gap depends on the order: in r²SCAN+rVV10 and on the same k-points, another state, with opposed spins and no net moment, has a gap that is 0.06 eV wider."], "on_the_method": {"known_error": "We have no test on magnets or on bands as narrow as its electrons' and holes', whose masses depend strongly on the functional, and whose real carriers often hop as small polarons."}}, "run_times": {"this_property": ["r²SCAN+rVV10 single point with band energies, 6 runs (22 atoms, 144 k-points, spin-polarised): from 2.4 min (bands at 17 k-points) to 5.5 min (bands at 320 k-points) on 16 vCPUs (Intel Xeon), summing to 23 min.", "BoltzTraP2, band interpolation and Boltzmann transport (22 atoms, 6 bands, 236 irreducible k-points): 4 s on 4 vCPUs (Intel Xeon).", "Together these used 6.0 vCPU-hours."]}}